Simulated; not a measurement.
{"formula": "Zr3Cu4Sn4", "space_group": "I-42m", "property": "optical response and colour of a metal", "method": {"name": "r²SCAN", "program": "dft", "known_error": "In our tests on 21 metals, its reflectance near 633 nm missed the measured one by 4 percentage points in the median, but by 19 to 28 in copper, TiN and AuAl₂, and in an earlier test by 38 in VN."}, "notes": ["The spectrum is that of independent particles, without local fields or spin–orbit coupling. The free electrons' damping isn't calculated, but taken as 0.1 eV. The transitions between bands are smeared by 0.1 eV, and their lifetimes, which would smooth peaks and dips, are left out.", "A reflectance is a flat surface's at normal incidence, and the colour is that of its mirror reflection in daylight. They and ε are means over polarisations. The film is free-standing and has that mean ε, and the sunlight is AM1.5G. The sphere is far smaller than the wavelength, and a value for a range is a mean over photon energy.", "r²SCAN puts the filled d bands of Cu too high, so any transitions from them begin too low, in a true metal by some tenths of an eV."], "caution": "Some of these results are doubtful; see the notes after them.", "values": {"unscreened_plasma_energy_of_free_electrons_eV": null, "polarisation_of_plasmon_and_onset": "none, as they are those of the mean ε", "lowest_plasmon_eV": null, "interband_onset_eV": 0.53, "reflectance_percent": {"450 nm": 45, "550 nm": 46, "633 nm": 51, "650 nm": 52}, "permittivity_at_633_nm": {"ε1": 4.3, "ε2": 21}, "interband_ε2": {"0.5 eV": 0.62, "0.75 eV": 9.5, "1 eV": 20, "1.25 eV": 31, "1.5 eV": 32, "2 eV": 20, "3 eV": 14, "5 eV": 11}, "colour_CIELAB": {"L*": 74, "a*": 3, "b*": 2, "C*": 4}, "sunlight_absorbed_by_an_opaque_piece_percent": 49, "daylight_through_a_10_nm_film_percent": 27, "width_of_hyperbolic_range_eV": 0.0, "absorption_of_a_small_sphere_in_water_um2_per_um3": {"400 to 700 nm": 13, "700 to 1350 nm": 3.1}, "mean_interband_ε2_from_800_to_2500_nm": 20}, "structure": {"cell": {"a": 6.153, "c": 12.29}, "sites": [["Zr", "2a", 0, 0, 0], ["Zr", "4d", 0, 0.5, 0.25], ["Cu", "8i", 0.2528, 0.2528, 0.3753], ["Sn", "4c", 0, 0.5, 0], ["Sn", "4e", 0, 0, 0.2593]], "relaxed_in": "r²SCAN", "starting_structure": "a calculated one from the Open Quantum Materials Database"}, "ground_state": {"method": "r²SCAN", "program": "dft", "energy_above_hull_meV_per_atom": 39, "magnetic_order": "none"}, "notes_on_the_results": {"notes": ["In this method it is a semimetal, whose few free carriers depend on how the Fermi level is smeared. Their plasma energy comes out about 0.4 eV, which is too rough to count as a value, and the plasmon gets none either.", "Up to 8 eV, the mean ε₂ of the transitions between bands has a local peak of 34 at 1.4 eV. It first reaches 1 at 0.53 eV.", "The absorption of a small sphere of it in water has no strong, clear peak between 0.5 and 5 eV, but rises to 44 μm² per μm³ by 5 eV. The sphere's plasmon needs ε₁ near −3.5 and a small ε₂.", "From 4.10 eV to 4.57 eV, ε₁ is negative for one polarisation and positive for another. But to count as hyperbolic it has to be larger in size than ε₂ in both, and no such range is 0.05 eV wide. Within that stretch it comes nearest at 4.44 eV, where ε is −0.98 + 10i across c and 1.4 + 12i along c.", "The remaining notes are on the crystal's structure and ground state.", "The ground state's bands, in r²SCAN, touch or overlap only slightly, and that functional can close a real gap."]}, "run_times": {"this_property": ["r²SCAN single point with independent-particle optics (11 atoms, 245 k-points, 166 bands, k·p interpolation between the k-points): 2.8 min on 4 vCPUs (Intel Xeon)."]}}